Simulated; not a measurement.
{"material": "amorphous Si₃₁Ge₁₂Te₅₇", "family": "selector and phase-change alloys", "design": {"base": "Te", "second": "Ge", "second_percent": 12, "third": "Si", "third_percent": 31, "fourth": null, "fourth_percent": 0}, "nominal_atomic_percent": {"Ge": 12.0, "Si": 31.0, "Te": 57.0}, "method": "One cell of this glass, which learned potentials quenched from the melt and DFT then relaxed. One cell's values scatter about the glass's. The melts were cooled under a load, which was chosen to bring six trial glasses near their measured densities. So fast a quench leaves more disorder than a real glass has, and the composition may really crystallise or unmix. VASP then calculated the cells in r²SCAN+rVV10 at one k-point, without spin. A cell counts as relaxed if no force is over 0.15 eV/Å. A learned potential proposes how the ions follow a strain or a field, and directions in which it slides are pinned. That can leave one cell's modulus a fifth too high. The moduli are Voigt's averages, an upper bound. Neighbours are counted within 0.4 Å of the sum of their covalent radii but not across four-membered rings, and their means are over the atoms. The mean bond length averages each kind of bond's median. The formation energy is from the elements' crystals and molecules, whose runs had their own cutoff and k-meshes, with no correction. The electrons' responses are plain r²SCAN's. The spectrum is of independent electrons on a finer mesh, with the empty bands raised by HSE06's shift. Tauc's line is fitted where α is 100,000 to 400,000 per cm. The index is at 1550 nm, from that spectrum alone. The index leaves out the defects' absorption, below the Tauc gap or under 0.25 eV in r²SCAN. A nearly gapless cell's index can be a fifth from the others'.", "check_against_measurements": {"summary": "Against measurements on chalcogenide films and glasses, this method's mean error, and its root-mean-square error in a change, were: density 3% low and 4% (32 cases, and 1 with no value); Young's modulus 14% low and 20% (32 cases); index 7% high and 11% (18 cases); dielectric constant κ 4% high and 24% (8 cases, and 2 with no value); Tauc gap 22% low and 29% (27 cases). Over amorphous materials of all sorts, they were 1% high and 2% for 50 bond lengths, and 1% high and 13% for 53 coordination numbers. Between like materials the Tauc gap did no better than predicting no change. There were too few cases to judge dielectric constant κ. No formation energy or thermal conductivity was compared.", "properties": {"density": {"bar": "met", "least_change_taken_as_resolved": "10%"}, "Young's modulus": {"bar": "missed, with an error in a change of 20%, against a bar of 13% and 44% for predicting no change", "least_change_taken_as_resolved": "22%"}, "refractive index": {"bar": "missed, with an error in a change of 11%, against a bar of 3.5% and 22% for predicting no change", "least_change_taken_as_resolved": "13%"}, "mean bond length": {"bar": "missed, with an error in a change of 2.7% among films, against a bar of 2% and 22% for predicting no change", "least_change_taken_as_resolved": "4%"}, "mean coordination number": {"bar": "missed, with an error in a change of 13% (15% among films), against a bar of 10% and 69% for predicting no change", "least_change_taken_as_resolved": "17%"}}, "failed": {"Tauc gap, between like materials": "an error in a change of 29%, against a bar of 9% and 24% for predicting no change"}}, "atoms_in_the_cell": {"Ge": 12, "Si": 31, "Te": 57}, "density_g_per_cm3": 4.505, "youngs_modulus_gpa": 20.135, "mean_coordination": 2.88, "mean_bond_length_angstrom": 2.56, "formation_energy_ev_per_atom": 0.042, "static_dielectric_constant": 12.807, "refractive_index": 3.231, "tauc_gap_ev": 1.02, "bulk_modulus_gpa": 15.545, "shear_modulus_gpa": 7.84, "electronic_dielectric_constant": 9.466, "hse06_gap_between_levels_at_gamma_ev": 1.153, "failures": [], "structure_from_the_learned_potential": {"cubic_cell_side_angstrom": 14.844, "positions_angstrom": {"Ge": [[0.437, 0.18, 9.119], [0.288, 4.879, 13.502], [8.646, 6.208, 12.366], [9.533, 7.998, 6.345], [13.717, 11.19, 3.992], [13.579, 8.205, 1.15], [10.668, 2.788, 1.286], [9.576, 6.163, 2.141], [7.59, 2.282, 13.472], [8.351, 11.042, 13.974], [2.166, 6.348, 6.307], [1.86, 8.34, 4.815]], "Si": [[13.455, 6.049, 7.72], [9.226, 0.912, 1.906], [2.937, 8.294, 2.638], [11.62, 0.217, 14.031], [7.728, 10.601, 3.046], [2.15, 6.55, 1.267], [5.01, 10.064, 4.716], [5.238, 3.449, 6.634], [14.549, 0.005, 5.671], [5.103, 8.092, 3.441], [2.501, 8.453, 10.576], [7.885, 9.315, 10.286], [10.092, 8.806, 9.704], [5.502, 5.886, 4.032], [2.84, 12.535, 9.766], [1.085, 13.73, 2.239], [10.024, 10.325, 2.845], [9.68, 11.588, 11.93], [12.985, 0.906, 8.857], [7.238, 4.613, 7.156], [7.946, 1.276, 5.99], [3.169, 14.131, 11.441], [10.969, 13.486, 11.451], [3.261, 4.53, 1.572], [4.457, 11.67, 3.034], [13.741, 5.014, 9.848], [1.855, 7.08, 8.671], [1.769, 6.83, 13.817], [5.584, 0.049, 8.801], [7.441, 5.991, 9.087], [3.825, 4.829, 5.334]], "Te": [[9.646, 0.38, 4.339], [7.35, 10.475, 5.549], [1.572, 1.23, 11.217], [3.937, 10.534, 10.85], [11.231, 11.884, 4.358], [9.373, 4.144, 14.311], [9.938, 6.235, 9.878], [14.514, 8.363, 8.131], [14.565, 5.677, 1.38], [0.353, 12.432, 9.589], [3.149, 9.994, 6.401], [14.474, 0.692, 3.265], [5.625, 14.72, 11.359], [2.642, 12.689, 13.451], [2.506, 3.357, 3.73], [3.21, 10.389, 1.244], [2.742, 3.462, 14.258], [14.378, 11.851, 1.588], [7.668, 14.158, 7.541], [11.261, 5.774, 6.611], [10.706, 8.109, 3.825], [1.657, 0.942, 6.954], [0.581, 9.107, 13.972], [7.85, 11.785, 10.173], [6.295, 8.213, 8.681], [9.915, 0.893, 12.251], [5.84, 1.865, 4.783], [14.114, 8.601, 4.428], [10.481, 13.733, 1.001], [12.547, 1.372, 6.431], [6.938, 8.554, 1.772], [8.956, 2.88, 7.65], [1.635, 0.026, 0.065], [12.51, 2.858, 10.406], [1.442, 4.905, 9.96], [3.012, 13.57, 3.869], [0.098, 8.969, 11.16], [4.252, 13.034, 7.749], [6.942, 1.235, 0.987], [12.902, 2.119, 0.112], [11.438, 13.738, 8.997], [4.558, 2.379, 8.805], [6.615, 12.679, 2.174], [10.71, 10.19, 0.345], [14.609, 12.331, 6.132], [3.765, 7.114, 12.289], [11.353, 4.368, 3.162], [12.771, 6.099, 11.871], [7.835, 5.625, 4.92], [13.118, 13.504, 12.782], [5.722, 4.949, 1.7], [6.682, 4.782, 11.141], [10.986, 9.871, 7.657], [11.072, 7.375, 0.031], [7.355, 8.752, 12.691], [0.02, 4.918, 5.954], [11.456, 9.75, 11.571]]}}, "structure_relaxed_by_dft": {"cubic_cell_side_angstrom": 14.923, "positions_angstrom": {"Ge": [[0.347, 0.117, 9.237], [0.356, 4.934, 13.566], [8.838, 6.283, 12.401], [9.472, 7.983, 6.32], [13.888, 11.278, 3.958], [13.802, 8.334, 1.039], [10.686, 2.856, 1.371], [9.696, 6.285, 2.216], [7.599, 2.326, 13.555], [8.381, 11.118, 14.029], [2.16, 6.372, 6.3], [1.911, 8.358, 4.787]], "Si": [[13.478, 6.03, 7.719], [9.251, 0.941, 1.955], [3.028, 8.295, 2.643], [11.654, 0.267, 14.14], [7.81, 10.668, 3.081], [2.263, 6.597, 1.198], [5.08, 10.049, 4.77], [5.217, 3.489, 6.653], [14.619, 14.881, 5.785], [5.184, 8.107, 3.472], [2.506, 8.457, 10.571], [7.917, 9.384, 10.323], [10.117, 8.885, 9.699], [5.544, 5.901, 4.048], [2.783, 12.556, 9.953], [1.188, 13.813, 2.325], [10.127, 10.38, 2.869], [9.679, 11.674, 11.975], [12.975, 0.875, 8.945], [7.232, 4.626, 7.184], [7.919, 1.286, 5.999], [3.132, 14.235, 11.559], [10.936, 13.603, 11.537], [3.359, 4.576, 1.507], [4.512, 11.687, 3.125], [13.749, 5.021, 9.863], [1.797, 7.1, 8.657], [1.877, 6.891, 13.826], [5.507, 0.079, 8.857], [7.509, 6.017, 9.096], [3.827, 4.862, 5.319]], "Te": [[9.578, 0.258, 4.379], [7.43, 10.495, 5.585], [1.444, 1.184, 11.363], [3.893, 10.547, 11.02], [11.396, 11.961, 4.332], [9.398, 4.143, 14.394], [10.016, 6.305, 9.864], [14.522, 8.353, 8.145], [14.739, 5.769, 1.364], [0.29, 12.415, 9.707], [3.198, 9.971, 6.44], [14.575, 0.631, 3.367], [5.59, 14.856, 11.422], [2.731, 12.899, 13.676], [2.55, 3.404, 3.665], [3.278, 10.423, 1.309], [2.853, 3.557, 14.223], [14.578, 11.958, 1.535], [7.485, 14.205, 7.446], [11.268, 5.775, 6.62], [10.806, 8.169, 3.899], [1.597, 0.956, 7.095], [0.784, 9.218, 13.944], [7.918, 11.866, 10.148], [6.344, 8.245, 8.705], [9.955, 0.95, 12.333], [5.836, 1.944, 4.769], [14.258, 8.693, 4.378], [10.513, 13.849, 1.017], [12.562, 1.275, 6.487], [6.991, 8.633, 1.796], [8.919, 2.857, 7.708], [1.984, 0.19, 0.322], [12.536, 2.874, 10.473], [1.377, 4.909, 9.94], [2.999, 13.469, 4.073], [0.083, 8.891, 11.178], [4.178, 13.076, 7.919], [6.98, 1.165, 0.942], [12.934, 2.142, 0.192], [11.337, 13.852, 9.071], [4.5, 2.428, 8.826], [6.646, 12.75, 2.27], [10.808, 10.288, 0.349], [14.693, 12.352, 6.191], [3.825, 7.033, 12.212], [11.406, 4.456, 3.261], [12.748, 6.1, 11.877], [7.879, 5.532, 4.908], [13.114, 13.625, 12.844], [5.824, 4.981, 1.704], [6.858, 4.817, 11.202], [10.957, 9.895, 7.604], [11.269, 7.509, 0.05], [7.421, 8.834, 12.758], [0.009, 4.908, 5.978], [11.508, 9.928, 11.517]]}}, "run_times": ["melt and quench on a learned NEP in LAMMPS, and an anneal on PET-MAD-S 1.6, 6 runs (100 atoms): 828 to 1,246 s each on 4 vCPUs (AMD EPYC).", "r²SCAN+rVV10 relaxation in VASP, 6 runs (100 atoms): 403 to 1,587 s each on 16 vCPUs (AMD EPYC, Intel Xeon).", "r²SCAN response to a field in VASP, with no result: 119 s on 16 vCPUs (AMD EPYC).", "r²SCAN+rVV10 elastic constants in VASP, 6 runs (100 atoms): 1,113 to 1,846 s each on 16 vCPUs (AMD EPYC).", "HSE06 levels in VASP, 4 runs (100 atoms): 196 to 239 s each on 16 vCPUs (AMD EPYC).", "r²SCAN optical spectrum in VASP, 4 runs (100 atoms): 483 to 744 s each on 16 vCPUs (AMD EPYC, Intel Xeon).", "r²SCAN response to a field in VASP, 3 runs (100 atoms): 2,399 to 2,707 s each on 16 vCPUs (AMD EPYC, Intel Xeon).", "r²SCAN+rVV10 force constants in VASP, 3 runs (100 atoms): 497 to 1,032 s each on 16 vCPUs (AMD EPYC)."]}